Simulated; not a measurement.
{"formula": "MgGaAs", "space_group": "Cmcm", "property": "band gap", "method": {"name": "HSE06, without phonons or spin–orbit coupling", "program": "dft", "known_error": "In our tests HSE06 closed several narrow gaps, of up to 0.3 eV, and an optical one of 0.75 eV. A zero can also be false where the real crystal has a lower symmetry."}, "structure": {"cell": {"a": 3.76, "b": 15.154, "c": 4.312}, "sites": [["Mg", "4c", 0, 0.1719, 0.25], ["Ga", "4c", 0, 0.961, 0.25], ["As", "4c", 0, 0.3491, 0.25]], "relaxed_in": "r²SCAN", "starting_structure": "a calculated one from the Alexandria database"}, "values": {"band_gap_eV": 0.0}, "ground_state": {"method": "r²SCAN", "program": "dft", "energy_above_hull_meV_per_atom": 108, "band_gap_eV": 0.0, "magnetic_order": "none"}, "notes_on_the_results": {"notes": ["The valence and conduction bands overlap, by at least 0.64 eV."]}, "run_times": {"this_property": ["HSE06 single point with band energies (6 atoms, 189 k-points, bands at 9 k-points): 29 s on 16 vCPUs (Intel Xeon)."]}}